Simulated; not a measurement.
{"formula": "Cu5Al2Si", "space_group": "I4/mmm", "property": "plasma frequency and Fermi velocity", "method": {"name": "r²SCAN", "program": "The DFT code and BoltzTraP2 26.3.1", "known_error": "In our tests on 28 metals, its plasma frequencies missed the measured ones by 13% in the median and were mostly too high, most of all in the magnets Fe and FeSn, at 1.7 and 2.6 times the measured."}, "notes": ["BoltzTraP2 interpolated the bands from 525 irreducible k-points. The sums over the Fermi surface are at 300 K, without spin–orbit coupling. The plasma frequency is Drude's, unscreened. All electrons are taken to have one mean free path λ, which isn't calculated. Correlations that make electrons heavier are left out."], "structure": {"cell": {"a": 3.812, "c": 13.622}, "sites": [["Cu", "2a", 0, 0, 0], ["Cu", "8g", 0, 0.5, 0.1219], ["Al", "4e", 0, 0, 0.2481], ["Si", "2b", 0, 0, 0.5]], "relaxed_in": "r²SCAN", "starting_structure": "a calculated one from the Alexandria database"}, "values": {"plasma_frequency_eV": 7.44, "rms_fermi_velocity_1e5_m_per_s": 9.78, "resistivity_times_mean_free_path_1e-16_ohm_m2": 9.26, "lowest_plasma_frequency_eV": 7.25, "highest_plasma_frequency_eV": 7.8, "resistivity_times_mean_free_path_along_best_axis_1e-16_ohm_m2": 8.86, "resistivity_times_mean_free_path_along_worst_axis_1e-16_ohm_m2": 9.47}, "ground_state": {"method": "r²SCAN", "program": "dft", "energy_above_hull_meV_per_atom": 105, "magnetic_order": "none"}, "notes_on_the_results": {"notes": ["The plasma frequency is 7.25 eV in the ab plane and 7.80 along c, with a root mean square of 7.44. On their own k-mesh, these sums have 0.27 states per eV and atom at the Fermi level.", "The resistivity times λ is 9.47 × 10⁻¹⁶ Ω m² in the ab plane and 8.86 along c, with a harmonic mean of 9.26."]}, "run_times": {"this_property": ["r²SCAN single point with band energies, 2 runs (8 atoms, 400 k-points): 20 s (bands at 87 k-points) and 30 s (bands at 210 k-points) on 4 vCPUs (Intel Xeon).", "r²SCAN single point with band energies, 3 runs (8 atoms, 400 k-points): from 11 s (bands at 525 k-points) to 15 s (bands at 320 k-points) on 16 vCPUs (Intel Xeon), summing to 39 s.", "BoltzTraP2, band interpolation and Boltzmann transport, 3 runs (8 atoms, 5 bands): from 7 s (87 irreducible k-points) to 8 s (525 irreducible k-points) on 4 vCPUs (AMD EPYC), summing to 23 s.", "Together these used 15 vCPU-minutes."]}}